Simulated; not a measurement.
{"material": "amorphous Al₅₆Si₂₆Zn₁₈ oxide", "family": "silicate glasses and oxynitrides", "design": {"base": "Al", "second": "Si", "second_percent": 26, "third": "Zn", "third_percent": 18, "fourth": null, "fourth_percent": 0, "nitrogen": 0}, "nominal_atomic_percent": {"Al": 22.05, "O": 60.63, "Si": 10.24, "Zn": 7.09}, "method": "The learned potential PET-MAD-S 1.6 cooled 6 melts of about 100 atoms (starting temperature 3600 to 4100 K) at 79 to 90 K/ps, with its pressure corrected to DFT's, to 45% of their starting temperature, and then to 300 K in a few ps. r²SCAN+rVV10 then relaxed each glass's atoms and volume at 0 K. Springs kept the hot anions from pairing. So fast a quench leaves more disorder than a real glass has, and the composition may really crystallise or unmix. VASP then calculated the cells in r²SCAN+rVV10 at one k-point, without spin. A cell counts as relaxed if no force is over 0.15 eV/Å. A learned potential proposes how the ions follow a strain or a field, and directions in which it slides are pinned. That can leave one cell's modulus a fifth too high. The moduli are Voigt's averages, an upper bound. Neighbours are counted within 1.32 times the cation's usual distance to its three nearest anions, and their means are over the cations. The mean bond length averages each kind of bond's median. The formation energy is from the elements' crystals and molecules, whose runs had their own cutoff and k-meshes, with no correction. The electrons' responses are plain r²SCAN's. The spectrum is of independent electrons on a finer mesh, with the empty bands raised by HSE06's shift. Tauc's line is fitted where α is 30,000 to 200,000 per cm, and no gap is given where it ends well below the cells' lowest transitions. The index is at 633 nm, from ε∞ in a finite field, with that spectrum's dispersion.", "check_against_measurements": {"summary": "Against measurements on dense films and bulk glasses of oxides and oxynitrides, this method's mean error, and its root-mean-square error in a change, were: density 1% low and 5% (45 cases); Young's modulus 18% low and 21% (29 cases); index 1% high and 3% (34 cases); dielectric constant κ 3% low and 37% (76 cases); Tauc gap 13% low and 23% (31 cases, and 1 with no value). Over amorphous materials of all sorts, they were 1% high and 2% for 50 bond lengths, and 1% high and 13% for 53 coordination numbers. No formation energy or thermal conductivity was compared.", "properties": {"density": {"bar": "met", "least_change_taken_as_resolved": "12%"}, "Young's modulus": {"bar": "missed, with an error in a change of 21% (23% among films), against a bar of 11% and 64% for predicting no change", "least_change_taken_as_resolved": "26%"}, "refractive index": {"bar": "missed, with an error in a change of 4.1% among films, against a bar of 3.5% and 19% for predicting no change", "least_change_taken_as_resolved": "7%"}, "dielectric constant κ": {"bar": "missed, with an error in a change of 37% (45% among films), against a bar of 15% and 90% for predicting no change", "least_change_taken_as_resolved": "57%"}, "Tauc gap": {"bar": "missed, with an error in a change of 23%, against a bar of 9% and 39% for predicting no change", "least_change_taken_as_resolved": "26%"}, "mean bond length": {"bar": "missed, with an error in a change of 2.7% among films, against a bar of 2% and 22% for predicting no change", "least_change_taken_as_resolved": "4%"}, "mean coordination number": {"bar": "missed, with an error in a change of 13% (15% among films), against a bar of 10% and 69% for predicting no change", "least_change_taken_as_resolved": "17%"}}}, "density_g_per_cm3": {"mean": 3.247, "standard_error": 0.034, "cells": 6}, "youngs_modulus_gpa": {"mean": 113.77, "standard_error": 3.375, "cells": 6}, "refractive_index": {"mean": 1.653, "standard_error": 0.008, "cells": 4}, "static_dielectric_constant": {"mean": 7.696, "standard_error": 0.379, "cells": 4}, "tauc_gap_ev": {"mean": 4.823, "standard_error": 0.098, "cells": 4}, "mean_coordination": {"mean": 4.34, "standard_error": 0.038, "cells": 6}, "mean_bond_length_angstrom": {"mean": 1.797, "standard_error": 0.004, "cells": 6}, "formation_energy_ev_per_atom": {"mean": -2.893, "standard_error": 0.002, "cells": 6}, "reuss_lower_bound_on_youngs_modulus_gpa": 103.62, "neighbours": {"Al": {"O": {"number": 4.447, "median_distance_angstrom": 1.796}}, "O": {"Al": {"number": 1.622, "median_distance_angstrom": 1.796}, "Si": {"number": 0.682, "median_distance_angstrom": 1.634}, "Zn": {"number": 0.514, "median_distance_angstrom": 2.016}}, "Si": {"O": {"number": 4.049, "median_distance_angstrom": 1.634}}, "Zn": {"O": {"number": 4.429, "median_distance_angstrom": 2.016}}}, "spectrum": {"note": "Near and below the gap it includes the defect states that so fast a quench leaves.", "photon_energy_ev": [3.8, 4.3, 4.8, 5.3, 5.8, 6.3, 6.8, 7.3, 7.8], "epsilon_2": [0.0, 0.0, 0.001, 0.015, 0.077, 0.264, 0.419, 0.579, 0.703]}, "notes_on_the_results": {"remarks": ["HSE06's highest filled and lowest empty levels at Γ, which may be a defect's, lie 4.64, 5.17, 4.94, 4.90 eV apart in the cells. It puts the six levels on each side of the gap 1.27 eV further apart, on average, than r²SCAN does.", "Tauc's line is fitted to the cells' mean r²SCAN spectrum of independent electrons, raised by that much, where α is 30,000 to 200,000 cm⁻¹. α first reaches 10,000 cm⁻¹ at 5.70 eV and 100,000 cm⁻¹ at 7.10 eV.", "The cells' own indices are 1.641, 1.642, 1.676, 1.654, and those cells' mean density is 3.254 g/cm³."]}, "run_times": ["melt and quench on the learned potential PET-MAD-S 1.6 (with VASP's single points, to correct its pressure), 6 runs (99 to 102 atoms): 4,680 to 6,276 s each on 4 vCPUs (AMD EPYC, Intel Xeon).", "r²SCAN+rVV10 relaxation in VASP, 6 runs (99 to 102 atoms): 518 to 688 s each on 16 vCPUs (AMD EPYC, Intel Xeon).", "r²SCAN response to a field in VASP, 4 runs (99 to 102 atoms): 630 to 1,247 s each on 16 vCPUs (AMD EPYC, Intel Xeon).", "r²SCAN+rVV10 force constants in VASP, 4 runs (99 to 102 atoms): 782 to 1,188 s each on 16 vCPUs (AMD EPYC, Intel Xeon).", "r²SCAN+rVV10 elastic constants in VASP, 6 runs (99 to 102 atoms): 1,456 to 2,334 s each on 16 vCPUs (AMD EPYC, Intel Xeon).", "HSE06 levels in VASP, 4 runs (99 to 102 atoms): 113 to 222 s each on 16 vCPUs (AMD EPYC, Intel Xeon).", "r²SCAN optical spectrum in VASP, 4 runs (99 to 102 atoms): 284 to 606 s each on 16 vCPUs (AMD EPYC, Intel Xeon)."]}